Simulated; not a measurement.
{"material": "amorphous Sn₅₇Zn₂₅In₁₈ oxide", "family": "amorphous oxide semiconductors", "design": {"base": "Sn", "second": "In", "second_percent": 18, "third": "Zn", "third_percent": 25, "fourth": null, "fourth_percent": 0}, "nominal_atomic_percent": {"In": 6.77, "O": 62.41, "Sn": 21.43, "Zn": 9.4}, "method": "One cell of this glass, which learned potentials quenched from the melt and DFT then relaxed. One cell's values scatter about the glass's. Springs kept the hot anions from pairing. So fast a quench leaves more disorder than a real glass has, and the composition may really crystallise or unmix. VASP then calculated the cells in r²SCAN+rVV10 at one k-point, without spin. A cell counts as relaxed if no force is over 0.15 eV/Å. A learned potential proposes how the ions follow a strain or a field, and directions in which it slides are pinned. That can leave one cell's modulus a fifth too high. The moduli are Voigt's averages, an upper bound. Neighbours are counted within 1.32 times the cation's usual distance to its three nearest anions, and their means are over the cations. The mean bond length averages each kind of bond's median. The formation energy is from the elements' crystals and molecules, whose runs had their own cutoff and k-meshes, with no correction. The electrons' responses are plain r²SCAN's. ε∞ is from our DFT code, by perturbation theory on a 3×3×3 mesh, with the cells as VASP had relaxed them. The ions' part of κ is VASP's, with Born charges from a finite field at one k-point. The spectrum is VASP's, of independent electrons on a 3×3×3 mesh, with the empty bands raised by HSE06's shift. Tauc's line is fitted where α is 30,000 to 200,000 per cm, and no gap is given where it ends well below the cells' lowest transitions. The index is at 633 nm, from our DFT code's ε∞, with that spectrum's dispersion.", "check_against_measurements": {"summary": "Against measurements on dense films and bulk glasses of oxides and oxynitrides, this method's mean error, and its root-mean-square error in a change, were: density 1% low and 5% (45 cases); Young's modulus 18% low and 21% (29 cases); index 1% high and 3% (34 cases); dielectric constant κ 3% low and 37% (76 cases); Tauc gap 13% low and 23% (31 cases, and 1 with no value). Over amorphous materials of all sorts, they were 1% high and 2% for 50 bond lengths, and 1% high and 13% for 53 coordination numbers. No formation energy or thermal conductivity was compared. Those cases had ε∞ from VASP's finite field at one k-point, so the index and κ with our DFT code's ε∞ haven't been compared with measurements.", "properties": {"density": {"bar": "met", "least_change_taken_as_resolved": "12%"}, "Young's modulus": {"bar": "missed, with an error in a change of 21% (23% among films), against a bar of 11% and 64% for predicting no change", "least_change_taken_as_resolved": "26%"}, "refractive index": {"bar": "missed, with an error in a change of 4.1% among films, against a bar of 3.5% and 19% for predicting no change", "least_change_taken_as_resolved": "7%"}, "dielectric constant κ": {"bar": "missed, with an error in a change of 37% (45% among films), against a bar of 15% and 90% for predicting no change", "least_change_taken_as_resolved": "57%"}, "mean bond length": {"bar": "missed, with an error in a change of 2.7% among films, against a bar of 2% and 22% for predicting no change", "least_change_taken_as_resolved": "4%"}, "mean coordination number": {"bar": "missed, with an error in a change of 13% (15% among films), against a bar of 10% and 69% for predicting no change", "least_change_taken_as_resolved": "17%"}}}, "atoms_in_the_cell": {"In": 6, "O": 60, "Sn": 21, "Zn": 9}, "density_g_per_cm3": 6.34, "youngs_modulus_gpa": 97.086, "mean_coordination": 5.5, "mean_bond_length_angstrom": 2.071, "formation_energy_ev_per_atom": -1.726, "static_dielectric_constant": 14.529, "refractive_index": 2.104, "bulk_modulus_gpa": 94.518, "shear_modulus_gpa": 36.531, "electronic_dielectric_constant": 4.202, "hse06_gap_between_levels_at_gamma_ev": 2.42, "failures": [], "structure_from_the_learned_potential": {"cubic_cell_side_angstrom": 10.77, "positions_angstrom": {"In": [[2.292, 4.263, 6.675], [7.66, 3.68, 10.479], [1.868, 2.845, 0.027], [8.977, 0.703, 0.313], [1.481, 7.631, 6.557], [6.338, 6.389, 2.741]], "O": [[2.185, 10.303, 3.653], [1.554, 4.361, 1.61], [2.6, 6.795, 2.816], [10.198, 7.659, 7.738], [5.311, 0.208, 0.902], [1.612, 5.379, 4.885], [8.577, 6.281, 5.497], [5.755, 7.661, 1.143], [3.515, 6.562, 6.629], [4.667, 9.206, 6.617], [9.587, 4.502, 7.479], [5.451, 10.015, 3.668], [3.881, 2.824, 0.215], [1.672, 2.237, 3.862], [3.858, 4.249, 5.254], [8.989, 4.508, 1.276], [1.406, 5.915, 7.86], [6.282, 5.132, 0.481], [9.915, 1.762, 2.039], [6.258, 2.865, 9.091], [1.943, 8.49, 1.176], [8.129, 7.922, 0.034], [4.953, 2.025, 3.506], [0.265, 0.872, 8.059], [8.941, 9.965, 7.175], [10.402, 10.026, 10.333], [2.813, 8.169, 8.888], [5.804, 8.57, 9.455], [1.516, 1.018, 1.14], [7.313, 2.244, 1.369], [0.082, 6.739, 2.306], [0.637, 3.736, 9.403], [0.159, 6.54, 10.498], [8.45, 5.649, 9.698], [3.202, 0.621, 6.21], [8.325, 9.394, 4.719], [0.905, 2.81, 6.516], [7.765, 10.29, 1.801], [10.641, 9.678, 2.536], [5.47, 6.077, 8.494], [9.919, 4.163, 3.939], [5.055, 0.226, 8.619], [7.549, 10.531, 9.786], [2.812, 8.204, 4.831], [0.072, 7.845, 4.922], [2.606, 0.227, 9.565], [7.776, 1.561, 3.951], [3.266, 5.819, 10.695], [3.505, 4.229, 8.32], [10.539, 0.529, 4.923], [8.335, 7.107, 2.687], [6.422, 3.748, 6.258], [4.673, 4.99, 2.877], [7.127, 8.057, 7.219], [9.03, 2.288, 9.714], [7.227, 4.413, 3.632], [8.787, 2.218, 6.647], [1.483, 9.649, 7.117], [6.725, 0.473, 6.511], [5.468, 6.824, 4.629]], "Sn": [[1.521, 10.075, 0.12], [9.248, 6.481, 0.934], [3.388, 6.252, 8.718], [10.214, 2.674, 8.109], [1.215, 0.822, 6.282], [3.584, 6.175, 4.47], [6.576, 6.752, 10.048], [0.64, 0.764, 2.995], [5.517, 3.652, 4.375], [6.239, 0.813, 2.633], [1.328, 8.417, 3.308], [3.913, 10.017, 4.843], [8.874, 8.106, 6.198], [1.082, 4.038, 3.519], [8.533, 0.491, 5.541], [6.696, 9.882, 8.026], [6.493, 9.418, 0.425], [1.745, 6.389, 1.043], [3.417, 9.942, 8.065], [8.57, 3.137, 2.755], [10.317, 5.843, 8.712]], "Zn": [[5.464, 7.346, 6.525], [10.412, 9.773, 8.413], [4.484, 4.452, 0.966], [4.924, 1.462, 10.123], [5.368, 4.158, 7.916], [9.74, 6.246, 3.981], [8.274, 4.446, 6.015], [6.959, 2.117, 7.477], [8.796, 9.059, 2.907]]}}, "structure_relaxed_by_dft": {"cubic_cell_side_angstrom": 10.74, "positions_angstrom": {"In": [[2.27, 4.254, 6.675], [7.637, 3.665, 10.453], [1.859, 2.846, 10.74], [8.978, 0.679, 0.305], [1.46, 7.609, 6.529], [6.324, 6.36, 2.737]], "O": [[2.191, 10.282, 3.646], [1.543, 4.356, 1.596], [2.61, 6.777, 2.811], [10.17, 7.636, 7.72], [5.278, 0.208, 0.895], [1.584, 5.389, 4.884], [8.513, 6.268, 5.474], [5.741, 7.641, 1.15], [3.51, 6.546, 6.619], [4.671, 9.172, 6.593], [9.561, 4.499, 7.435], [5.453, 9.969, 3.644], [3.862, 2.809, 0.233], [1.685, 2.236, 3.843], [3.813, 4.227, 5.236], [8.975, 4.496, 1.272], [1.409, 5.915, 7.851], [6.267, 5.124, 0.487], [9.887, 1.758, 2.029], [6.235, 2.849, 9.075], [1.965, 8.475, 1.176], [8.12, 7.901, 0.028], [4.919, 1.98, 3.538], [0.259, 0.87, 8.038], [8.921, 9.945, 7.146], [10.398, 9.97, 10.304], [2.824, 8.178, 8.904], [5.774, 8.542, 9.427], [1.504, 1.011, 1.118], [7.265, 2.26, 1.376], [0.091, 6.73, 2.307], [0.607, 3.751, 9.368], [0.167, 6.528, 10.471], [8.421, 5.625, 9.655], [3.204, 0.618, 6.204], [8.283, 9.364, 4.697], [0.896, 2.8, 6.487], [7.746, 10.266, 1.786], [10.611, 9.649, 2.532], [5.457, 6.055, 8.467], [9.9, 4.155, 3.927], [5.053, 0.233, 8.593], [7.539, 10.494, 9.755], [2.804, 8.188, 4.822], [0.054, 7.839, 4.911], [2.599, 0.272, 9.508], [7.752, 1.553, 3.931], [3.271, 5.814, 10.668], [3.474, 4.214, 8.326], [10.511, 0.532, 4.899], [8.314, 7.083, 2.683], [6.374, 3.727, 6.252], [4.657, 4.961, 2.878], [7.128, 8.018, 7.228], [9.005, 2.274, 9.686], [7.208, 4.392, 3.649], [8.747, 2.219, 6.612], [1.483, 9.619, 7.093], [6.696, 0.46, 6.477], [5.46, 6.798, 4.623]], "Sn": [[1.556, 10.041, 0.091], [9.232, 6.467, 0.939], [3.383, 6.253, 8.698], [10.169, 2.667, 8.069], [1.213, 0.818, 6.261], [3.572, 6.16, 4.47], [6.569, 6.732, 10.012], [0.648, 0.764, 2.976], [5.484, 3.628, 4.373], [6.22, 0.814, 2.616], [1.322, 8.396, 3.299], [3.921, 9.992, 4.823], [8.854, 8.084, 6.172], [1.096, 4.037, 3.512], [8.505, 0.487, 5.515], [6.682, 9.849, 8.0], [6.462, 9.392, 0.421], [1.751, 6.38, 1.04], [3.42, 9.929, 8.029], [8.548, 3.129, 2.751], [10.293, 5.815, 8.693]], "Zn": [[5.476, 7.304, 6.515], [10.383, 9.723, 8.388], [4.471, 4.438, 0.968], [4.926, 1.48, 10.091], [5.33, 4.133, 7.907], [9.707, 6.219, 3.978], [8.226, 4.429, 5.991], [6.923, 2.101, 7.455], [8.77, 9.03, 2.891]]}}, "run_times": ["r²SCAN response to a field in our DFT code, 4 runs (96 to 101 atoms): 30 to 41 s each on one H100."]}